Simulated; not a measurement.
{"formula": "AgZnIn", "space_group": "P4/nmm", "property": "Bader charges", "method": {"name": "r²SCAN, with Bader's analysis of the density", "program": "our DFT code", "known_error": "In our tests on over 100 crystals, our DFT code's and VASP's mean charges of an element differed by 0.01 e in the median, and by about 0.3 e at most, in perchlorates, where our DFT code's match a calculation with all the electrons."}, "notes": ["A Bader charge is not an oxidation state: in a salt it's usually smaller, and in an alloy it also counts how the atoms share the space.", "Our own script averages the atoms' charges, and gives any maximum of the density on a bond between two like atoms of a non-metal or metalloid to those atoms.", "Electrons between the atoms, as in an electride, count as an atom's unless the density has a maximum there."], "values": {"mean_charges_e": {"Ag": -0.49, "Zn": 0.18, "In": 0.31}, "mean_basin_volumes_Å3": {"Ag": 20.5, "Zn": 15.2, "In": 21.8}}, "structure": {"origin_choice": 2, "cell": {"a": 3.76, "c": 8.132}, "sites": [["Ag", "2c", 0.25, 0.25, 0.2405], ["Zn", "2a", 0.75, 0.25, 0], ["In", "2c", 0.25, 0.25, 0.6198]], "relaxed_in": "r²SCAN", "starting_structure": "a calculated one from the Alexandria database"}, "ground_state": {"method": "r²SCAN", "program": "our DFT code", "energy_above_hull_meV_per_atom": 60, "magnetic_order": "none"}, "run_times": {"this_property": ["Our DFT code, r²SCAN single point with Bader charges (6 atoms, 810 k-points): 16 s on 4 vCPUs (AMD EPYC)."]}}